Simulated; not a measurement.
{"formula": "Cs2MnAuCl6", "space_group": "I4/mmm", "property": "refractive index and optical absorption", "method": {"name": "r²SCAN+U+rVV10 by independent particles, moved to HSE06's gap, without excitons, local fields, phonons or spin–orbit coupling", "program": "dft", "known_error": "We have no test on magnets, and in our tests on 54 other crystals with direct gaps over 1.2 eV, it missed the refractive index measured below the gap by 3% on average."}, "notes": ["In a magnet one shift for all transitions is crude, and those within an ion's own shell, which colour many such crystals, are missing. If p, d or f levels of Au form a band edge, spin–orbit coupling mixes them, which can shrink the spread between polarisations.", "HSE06 can hold up moments and open a false gap in a compound that is really a metal, as many with one d electron or a mixed valence are.", "The onsets share the error of HSE06's gap. In our tests on 44 magnetic insulators of 3d metals, HSE06 missed the measured gap, mostly an edge of absorption, by 0.7 eV on average, and was usually too wide.", "Coordinates of k are in the reciprocal axes of the conventional cell.", "The remaining notes are on the crystal's structure and ground state.", "r²SCAN+U+rVV10 can choose the wrong magnetic order, or give one to a crystal that really has none."], "caution": "The crystal's structure or ground state is in some doubt; see the notes after the results.", "values": {"refractive_index_at_long_wavelengths": 2.28, "electronic_permittivity": 5.21, "refractive_index_at_589_nm": 1.82, "refractive_index_at_589_nm_by_polarisation": {"across c": 1.84, "along c": 2.13}, "birefringence_at_long_wavelengths": 0.517, "birefringence_at_589_nm": 0.291, "abbe_number": null, "onset_of_direct_absorption_at_1_per_μm_eV": 1.29, "onset_above_band_gap_eV": 0.15, "onset_of_direct_absorption_at_10_per_μm_eV": 1.59, "direct_absorption_at_589_nm_per_μm": 26, "efficiency_of_an_ideal_solar_cell_0.5_μm_thick_by_direct_absorption_percent": 28.0}, "structure": {"cell": {"a": 7.108, "c": 10.855}, "sites": [["Cs", "4d", 0, 0.5, 0.25], ["Mn", "2a", 0, 0, 0], ["Au", "2b", 0, 0, 0.5], ["Cl", "4e", 0, 0, 0.2179], ["Cl", "8h", 0.2554, 0.2554, 0]], "relaxed_in": "r²SCAN+U+rVV10 (U = 1.7 eV on Mn)", "starting_structure": "a calculated one from the Alexandria database"}, "ground_state": {"method": "r²SCAN+U+rVV10", "program": "dft", "energy_above_hull_meV_per_atom": 50, "magnetic_order": "ferrimagnetic"}, "notes_on_the_results": {"notes": ["Every transition is moved up by 0.62 eV, which makes the least direct gap 1.29 eV, as in HSE06. The band gap in HSE06 is 1.14 eV, and without phonons nothing is absorbed between the two.", "The transition across r²SCAN+U+rVV10's least direct gap, at a point near k = (0.44, 0, 0), is allowed: its Kane energy 2|p|²/m is 1.49 eV, as a mean over polarisations (2.2 across c and 0.00 along c).", "Some polarisation reaches 1 per μm at 1.29 eV, and at 1.70 eV all of them do, a spread of 0.42 eV. By axis, it is first reached at 1.29 eV across c and 1.70 eV along c.", "Up to 8 eV, the mean ε₂, smoothed by 0.1 eV, has peaks of 5.4 at 1.9 eV, 2.3 at 5.2 eV and 2.1 at 6.5 eV.", "Light of 589 nm lies above the direct gap, so the index there is the real part of a complex one, which we haven't tested and which can change fast with the wavelength. The mean index doesn't rise from 656 nm to 486, where it is 2.50 and 1.53, so it has no Abbe number.", "Sunlight (AM1.5G) offers 42.9 mA/cm² above the band gap of 1.14 eV, of which a film 500 nm thick on a mirror, with no reflection at its front, absorbs 36.1 by direct transitions. With only the radiative loss of a perfect absorber with that gap, a film's efficiency would be 28.0%.", "The remaining notes are on the crystal's structure and ground state.", "The crystal's relaxation moved far from the starting structure.", "The crystal has moments on Au, which has no U, and in our tests on such compounds the gap in r²SCAN+U+rVV10 was typically a third of HSE06's."]}, "run_times": {"this_property": ["HSE06 single point with band energies (10 atoms, 3×3×3 k-mesh, bands at 7 k-points, spin-polarised): 41 s on 16 vCPUs (Intel Xeon).", "r²SCAN+U+rVV10 single point with independent-particle optics (10 atoms, 144 k-points, 36-point k-mesh for the optics, 104 bands, k·p interpolation between the k-points, spin-polarised): 64 s on 4 vCPUs (Intel Xeon).", "r²SCAN+U+rVV10 single point with independent-particle optics (10 atoms, 144 k-points, 1 k-point for the optics, 21 empty bands, spin-polarised): 83 s on 4 vCPUs (Intel Xeon).", "Together these used 21 vCPU-minutes."]}}